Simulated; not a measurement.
{"formula": "Ag2CuTaS4", "space_group": "Pmn2_1", "property": "band gap", "method": {"name": "HSE06, without phonons or spin–orbit coupling, but for the values that name the coupling", "program": "dft", "known_error": "In our tests on nine compounds of Cu with an early transition metal, HSE06 was usually too wide, by 0.3 eV on average, and in two such oxides of Ag it was within 0.25."}, "notes": ["The change that spin–orbit coupling makes to the gap is from HSE06 made self-consistent with it.", "Coordinates of k are in the reciprocal axes of the conventional cell."], "values": {"band_gap_eV": 2.17, "gap_type": "indirect", "valence_top_at": "zone-boundary point k = (0, 0.5, 0)", "conduction_bottom_at": "zone-boundary point k = (0, 0, 0.5)", "least_direct_gap_eV": 2.38, "least_direct_gap_at": "zone-boundary point k = (0, 0.5, 0)", "band_gap_with_spin_orbit_eV": 2.16, "least_direct_gap_with_spin_orbit_eV": 2.35}, "structure": {"cell": {"a": 7.599, "b": 6.883, "c": 6.627}, "sites": [["Ag", "4b", 0.2477, 0.183, 0], ["Cu", "2a", 0, 0.6635, 0.0159], ["Ta", "2a", 0, 0.333, 0.5264], ["S", "2a", 0, 0.3676, 0.1848], ["S", "2a", 0, 0.6333, 0.6731], ["S", "4b", 0.2473, 0.8293, 0.1214]], "relaxed_in": "r²SCAN", "starting_structure": "a calculated one from the Alexandria database"}, "ground_state": {"method": "r²SCAN", "program": "dft", "energy_above_hull_meV_per_atom": 30, "band_gap_eV": 1.47, "band_gap_with_spin_orbit_eV": 1.46, "magnetic_order": "none"}, "run_times": {"this_property": ["HSE06 single point with band energies, 2 runs (16 atoms): 22 s (3×3×3 k-mesh, bands at 2 k-points) and 57 s (54 k-points, bands at 8 k-points) on 16 vCPUs (AMD EPYC).", "HSE06+SOC single point with band energies (16 atoms, 3×3×3 k-mesh, bands at 2 k-points): 2.3 min on 32 vCPUs (AMD EPYC).", "Together these used 95 vCPU-minutes."]}}